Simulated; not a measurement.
{"formula": "Ca3Ag4In4", "space_group": "Immm", "property": "optical response and colour of a metal", "method": {"name": "r²SCAN", "program": "dft", "known_error": "In our tests on 21 metals, its reflectance near 633 nm missed the measured one by 4 percentage points in the median, but by 19 to 28 in copper, TiN and AuAl₂, and in an earlier test by 38 in VN."}, "notes": ["The spectrum is that of independent particles, without local fields or spin–orbit coupling. The free electrons' damping isn't calculated, but taken as 0.1 eV. The transitions between bands are smeared by 0.1 eV, and their lifetimes, which would smooth peaks and dips, are left out.", "A reflectance is a flat surface's at normal incidence, and the colour is that of its mirror reflection in daylight. They and ε are means over polarisations. The film is free-standing and has that mean ε, and the sunlight is AM1.5G. The sphere is far smaller than the wavelength, and a value for a range is a mean over photon energy.", "r²SCAN puts the filled d bands of Ag too high, so any transitions from them begin too low, in a true metal by some tenths of an eV.", "The lowest plasmon is taken as the first energy at which ε₁ rises through zero with an ε₂ under 2, or under 5 if that zero is sharp. The strongest peak of energy loss can lie far higher. Over 8 eV ε₁ often grazes zero, so the plasmon can be many eV wide, and another zero could have counted. Its energy hasn't been tested against measurement."], "structure": {"cell": {"a": 4.546, "b": 7.727, "c": 15.301}, "sites": [["Ca", "2a", 0, 0, 0], ["Ca", "4j", 0.5, 0, 0.3743], ["Ag", "4h", 0, 0.1825, 0.5], ["Ag", "4i", 0, 0, 0.2178], ["In", "8l", 0, 0.3026, 0.3294]], "relaxed_in": "r²SCAN", "starting_structure": "a calculated one from the Alexandria database"}, "values": {"unscreened_plasma_energy_of_free_electrons_eV": 4.47, "least_unscreened_plasma_energy_over_polarisations_eV": 3.9, "polarisation_of_plasmon_and_onset": "along a", "lowest_plasmon_eV": 10.7, "interband_onset_eV": null, "reflectance_percent": {"450 nm": 60, "550 nm": 60, "633 nm": 59, "650 nm": 59}, "permittivity_at_633_nm": {"ε1": -5.9, "ε2": 15}, "interband_ε2": {"0.5 eV": 74, "0.75 eV": 39, "1 eV": 32, "1.25 eV": 26, "1.5 eV": 20, "2 eV": 15, "3 eV": 9.4, "5 eV": 3.8}, "plasmonic_quality_−ε1/ε2_at_633_nm": 0.39, "colour_CIELAB": {"L*": 82, "a*": 0, "b*": 0, "C*": 0}, "sunlight_absorbed_by_an_opaque_piece_percent": 34, "daylight_through_a_10_nm_film_percent": 27, "width_of_hyperbolic_range_eV": 0.0, "absorption_of_a_small_sphere_in_water_um2_per_um3": {"400 to 700 nm": 19, "700 to 1350 nm": 5.7}, "mean_interband_ε2_from_800_to_2500_nm": 35}, "ground_state": {"method": "r²SCAN", "program": "dft", "energy_above_hull_meV_per_atom": 41, "magnetic_order": "none"}, "notes_on_the_results": {"notes": ["The free electrons' plasma energy is 4.47 eV (4.8 along a, 4.7 along b and 3.9 along c). The plasmon is given for light polarised along a, where the crystal conducts best. That polarisation's ε₁ first rises through zero at 1.80 eV, but with an ε₂ of 15 that is too damped to count as a plasmon. The lowest zero that is sharp, or has little loss, is the plasmon at 10.70 eV.", "For light polarised along a, the ε₂ of the transitions between bands is already over 1 at 0.3 eV, the lowest energy that is looked at, so no onset is given. A clear window, in which it stays under 1 just above the plasmon, is looked for only where the plasmon lies under 5 eV.", "At 633 nm, by axis, ε is 1.8 + 16i along a, −6.1 + 15i along b and −14 + 16i along c. Depending on the polarisation, it reflects 48% along a, 58% along b and 70% along c, a contrast of 22 points.", "The absorption of a small sphere of it in water has no strong, clear peak between 0.5 and 5 eV, but rises to 118 μm² per μm³ by 5 eV. The sphere's plasmon needs ε₁ near −3.5 and a small ε₂.", "From 1.81 eV to 2.14 eV, ε₁ is negative for one polarisation and positive for another. But to count as hyperbolic it has to be larger in size than ε₂ in both, and no such range is 0.05 eV wide. Within that stretch it comes nearest at 2.00 eV, where ε is 2.3 + 17i along a, −6.0 + 15i along b and −13 + 15i along c."]}, "run_times": {"this_property": ["r²SCAN single point with independent-particle optics (11 atoms, 240 k-points, 60-point k-mesh for the optics, 171 bands, k·p interpolation between the k-points): 2.2 min on 4 vCPUs (AMD EPYC)."]}}